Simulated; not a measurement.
{"formula": "Ag2S2O7", "space_group": "P-1", "property": "point defect", "of": {"defect": "O vacancy", "site_is_one_of": [["O", "2i", 0.1431, 0.9025, 0.6031], ["O", "2i", 0.1612, 0.4405, 0.663], ["O", "2i", 0.1804, 0.2393, 0.9578], ["O", "2i", 0.2374, 0.7498, 0.2573], ["O", "2i", 0.3836, 0.5313, 0.8376], ["O", "2i", 0.3941, 0.0557, 0.2632], ["O", "2i", 0.4931, 0.2481, 0.5909]]}, "method": {"name": "r²SCAN supercell at one k-point, searched from several starting structures in PBEsol, corrected for its size, and set against HSE06's band edges", "program": "VASP 6.6.1, with our DFT code for the band edges and the permittivity, and pydefect 0.10.1 for the correction", "known_error": "Seven anion vacancies' levels were 0.6 eV from measured ones on average; formation energies were 0.5 eV off for Schottky and Frenkel pairs, nearly all in halides, and a like calculation of neutral oxygen vacancies was 0.8 eV off."}, "notes": ["The remaining notes are on the crystal's structure and ground state.", "r²SCAN puts Cu's and Ag's filled d levels too high, so such a compound's gap is typically 0.8 to 1.5 eV too narrow, and can close."], "caution": "Some of these results are doubtful; see the notes after them.", "values": {"stable_charges": null, "transition_levels": null, "formation_energy_with_fermi_level_at_valence_band_top_eV": null, "formation_energy_with_fermi_level_in_mid_gap_eV": null}, "structure": {"cell": {"a": 6.783, "b": 6.818, "c": 6.924, "alpha": 87.13, "beta": 63.37, "gamma": 85.08}, "sites": [["Ag", "2i", 0.2022, 0.3806, 0.2889], ["Ag", "2i", 0.205, 0.8697, 0.9328], ["S", "2i", 0.2895, 0.3759, 0.777], ["S", "2i", 0.3012, 0.8766, 0.3793], ["O", "2i", 0.1431, 0.9025, 0.6031], ["O", "2i", 0.1612, 0.4405, 0.663], ["O", "2i", 0.1804, 0.2393, 0.9578], ["O", "2i", 0.2374, 0.7498, 0.2573], ["O", "2i", 0.3836, 0.5313, 0.8376], ["O", "2i", 0.3941, 0.0557, 0.2632], ["O", "2i", 0.4931, 0.2481, 0.5909]], "relaxed_in": "r²SCAN", "starting_structure": "a calculated one from the Materials Project"}, "ground_state": {"method": "r²SCAN", "program": "our DFT code", "energy_above_hull_meV_per_atom": 0, "magnetic_order": "none"}, "notes_on_the_results": {"notes": ["Charges from +2 to 0 were calculated, in a supercell of 66 atoms whose images lie 9.5 Å apart. There, at one mean-value k-point, away from Γ, VASP relaxed six defect structures with PBEsol, and then, with r²SCAN, the best at each charge that the defect held. A relaxation stops, often at its first step in the second functional, once it is predicted to gain under 4 meV more in the first or 8 meV in the second, and that gain is counted. One that runs out of steps may have up to 50 meV left. The size correction (after Kumagai and Oba) uses a static permittivity of 7.4 to 10.0 by axis. Of the seven sites that O has, only three were calculated.", "The band edges are HSE06's, by our DFT code, 4.4 eV apart. Aligned by the mean electrostatic potential, HSE06's valence-band top lies 0.97 eV below r²SCAN's, and its conduction-band bottom 0.55 eV above r²SCAN's, whose gap is 2.91 eV with the supercell's settings. Unless it is said below, a deep level stays put while those edges move, so its depth changes by that edge's shift.", "The defect's levels aren't settled, since at a charge of +2 the whole cell rearranged. Started from the same rearrangement, the perfect supercell gains nothing that matters in PBEsol, so the rearrangement is the defect's own, and reaches too far for this cell.", "The study goes on without counting those runs of the defect, so none of the numbers below is settled. That leaves no calculated state at a charge of +2, though one there may be stable. It may lie far lower, so any formation energy below may be far too high, and any charge beyond those that were calculated is a guess. The states that are counted give no level in the gap.", "At a charge of 0, its nearest S (at first 1.44 Å away) moves by under 0.05 Å on average.", "Formation energy, not settled: 0.64 eV with the Fermi level in mid-gap (0.64 eV at the valence-band top and 0.64 eV at the conduction-band bottom), under the conditions of growth that favour the defect most, with a chemical potential, counted from the element at 0 K, of −1.63 eV for O, in equilibrium with solid AgS₂ (structure by analogy) and solid Ag₃SO₄ from our own calculations. Under the conditions that favour it least, it costs 0.53 eV more.", "At a charge of +2 at least one starting structure didn't settle, or rearranged the whole cell, and is left out. It didn't settle on every site, so a lower one may have been missed. No run was made at a negative charge, since the search stops where PBEsol shows no level of the defect's own for more electrons, so such a state isn't ruled out."]}, "run_times": {"this_property": ["Our DFT code, r²SCAN single point (22 atoms, 36 k-points): 16 s on 4 vCPUs (Intel Xeon).", "Our DFT code, HSE06 single point with band energies (22 atoms, 36 k-points, bands at 2 k-points): 2.4 min on 16 vCPUs (Intel Xeon).", "Our DFT code, r²SCAN single point with band energies (22 atoms, 72 k-points, bands at 4 k-points): 14 s on 16 vCPUs (Intel Xeon).", "Our DFT code, r²SCAN DFPT Γ-point phonons, permittivity and Born charges with their ground state (22 atoms, 36 k-points, further k-points of its own for the field's response): 76 s on 16 vCPUs (AMD EPYC).", "pydefect, finite-size charge corrections, 4 runs: 2 s each on 4 vCPUs (AMD EPYC), summing to 8 s.", "Its runs, timed or not, include those on the perfect crystal, and any on an element, but not those behind its hull of competing phases."]}}